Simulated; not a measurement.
{"reaction": "NbCl5(AsH3) → NbCl5 + AsH3", "what": "Loss of AsH3 from (arsine)pentachloroniobium as a neutral molecule, in the gas", "ligands": {"AsH3": "arsine"}, "about": "Each species is calculated as one uncharged molecule in vacuum, in its lowest form found, whatever its form in a real solid, liquid or vapour. Molecules are chosen to fill series, and some have never been made.", "series": ["Loss of AsH3 from MCl5(AsH3) as a neutral molecule, in the gas", "Loss of L from NbCl5L as a neutral molecule, in the gas"], "method": {"program": "The DFT code, in Gaussian basis sets, with all electrons and scalar relativity (X2C).", "structures": "Shapes, conformers and spins were searched with the learned potential OrbMol-v2. The lowest few of each spin were then relaxed in PBE0-D3(BJ), which also gave the harmonic vibrations. That used x2c-TZVPPall on C and H, and the energies' basis on other atoms.", "energies": "Single points on those structures, each with a search for lower electronic states, in x2c-TZVPPall (quadruple zeta from K on) with added diffuse functions, and with no counterpoise correction. Open shells are unrestricted, and so is a singlet where that lowers it. Each species has the spin that is lowest in ωB97M-V, which is the main method. ωB97M(2) is a double hybrid.", "CCSD(T)": "On restricted Hartree–Fock orbitals, in x2c-TZVPPall, plus MP2's change on going to x2c-QZVPPall with added diffuse functions. Hf to Hg instead have cc-pwCVTZ-PP and cc-pwCVQZ-PP, with core potentials. The valence is correlated, with any shells just under it, and the rest is frozen. It isn't extrapolated to a complete basis.", "thermal_terms": "An ideal gas at 1 bar, of rigid rotors with PBE0-D3(BJ)'s unscaled harmonic vibrations. The entropy of modes under about 100 cm⁻¹ is damped by Grimme's formula. Only one conformer counts, so entropies and free energies of floppy molecules are rough. All the methods share these terms, and the spin–orbit shift.", "charges_and_bond_orders": "Intrinsic charges and spin populations come from the DFT code's own form of intrinsic atomic orbitals, and bond orders are Wiberg–Mayer indices in similar orbitals.", "spin_orbit_coupling": "Its shift is that of self-consistent two-component PBE0, in a triple-zeta basis with spin–orbit core potentials on heavy atoms. A light degenerate radical has its first-order lowering instead, and a free F, Cl or Br atom has its hydride's shift plus that lowering (an atom's from the DFT code's built-in PBE atom)."}, "check_against_measurements": "This reaction counts as unchecked, as the check had too few cases like it. On 25 measured binding enthalpies of neutral ligands (mostly CO on transition metals, and amines and ethers on group 13), ωB97M-V is off by a mean of 13 kJ/mol (12%), and misses the marks that were set beforehand.", "check_of_the_search": "Of 139 random reactions that were searched again, with 2.5 times the effort and other random starts, 0 of 263 species and 2 of 32 saddles came out over 4 kJ/mol lower. The largest fall in a barrier was 41 kJ/mol (13%). The reaction enthalpies moved by a mean of 0.1 kJ/mol (0.04%). That leaves out 1 whose repeat hadn't ended.", "products_less_reactants": {"enthalpy_at_298_K_kJ_per_mol": {"ωB97M-V": 40.7, "PBE0-D3(BJ)": 46.0, "r²SCAN-D4": 35.7, "ωB97M(2)": 47.5, "CCSD(T)": 43.4}, "agreement": "The 5 values agree on its sign. They span 12 kJ/mol, or 29% of ωB97M-V's.", "its_parts_kJ_per_mol": {"ωB97M-V electronic energy": 47.8, "spin–orbit shift": -0.1, "PBE0-D3(BJ) zero-point energy": -6.8, "heating to 298 K": -0.2}, "PBE0-D3(BJ)_entropy_at_298_K_J_per_mol_K": 141, "ωB97M-V_Gibbs_energy_at_1_bar_kJ_per_mol": {"298 K": -1, "500 K": -31, "700 K": -60}, "D3(BJ)_dispersion's_part_of_PBE0's_value_kJ_per_mol": 18.7}, "the_broken_bond_in_PBE0-D3(BJ)": {"ligand": "AsH3", "distances_Å": {"Nb–As": 2.823}, "bond_order": 0.39, "relaxed_force_constant_N_per_m": 60, "ligand's_intrinsic_charge_e": 0.24, "ligand's_Bader_charge_e": 0.17, "electronic_energy_to_part_the_unrelaxed_fragments_kJ_per_mol": 86, "their_relaxation_afterwards_kJ_per_mol": {"the rest": -24, "the ligand": -9}}, "ceilings_on_the_rate": {"method": "A rough ceiling, as no path was searched: the equilibrium constant, times the rate at which the two products would rejoin if every collision of hard spheres 5 Å across did so, and at most kT/h. A barrier to rejoining, a change of spin or the need to line up makes the real rate lower, perhaps by powers of ten. It's the forward rate alone, in the high-pressure limit, so a small molecule at a reactor's pressure can be far slower, and a surface far faster. The rates aren't checked against measurements, and an error of 10 kJ/mol changes one 8-fold at 300 °C. The methods share their entropies, whose error can be tenfold too, and isn't in the spread.", "200 °C": {"log10_of_the_rate_per_s": {"ωB97M-V": 12.7, "PBE0-D3(BJ)": 12.1, "r²SCAN-D4": 13.0, "ωB97M(2)": 11.9, "CCSD(T)": 12.4}, "spread_across_methods_in_powers_of_ten": 1.1, "at the cap that kT/h sets": ["r²SCAN-D4"], "in_ωB97M-V": {"set_by": "the products' parting", "ΔH_kJ_per_mol": 38, "log10_of_the_prefactor_of_exp(−ΔH/RT)_per_s": 16.9}}, "300 °C": {"log10_of_the_rate_per_s": {"ωB97M-V": 13.1, "PBE0-D3(BJ)": 13.0, "r²SCAN-D4": 13.1, "ωB97M(2)": 12.8, "CCSD(T)": 13.1}, "spread_across_methods_in_powers_of_ten": 0.2, "at the cap that kT/h sets": ["ωB97M-V", "r²SCAN-D4", "CCSD(T)"]}, "400 °C": "In every method it's at the cap that kT/h sets, 10^13.1 per s, so the energies don't limit it."}, "species": [{"species": "NbCl5(AsH3)", "name": "(arsine)pentachloroniobium", "formula": "H3AsCl5Nb", "spin": "singlet", "starts_relaxed": {"by the learned potential": 32, "by DFT, until clearly higher": 1}, "in_PBE0-D3(BJ)": {"bonds_to_the_centre": [{"ligand": "Cl", "count": 3, "distances_Å": {"Nb–Cl": 2.329}, "bond_order": 0.9, "relaxed_force_constant_N_per_m": 187, "ligand's_intrinsic_charge_e": -0.31}, {"ligand": "Cl", "count": 1, "distances_Å": {"Nb–Cl": 2.319}, "bond_order": 0.93, "relaxed_force_constant_N_per_m": 199, "ligand's_intrinsic_charge_e": -0.3}, {"ligand": "Cl", "count": 1, "distances_Å": {"Nb–Cl": 2.26}, "bond_order": 1.05, "relaxed_force_constant_N_per_m": 259, "ligand's_intrinsic_charge_e": -0.22}, {"ligand": "AsH3", "count": 1, "distances_Å": {"Nb–As": 2.823}, "bond_order": 0.39, "relaxed_force_constant_N_per_m": 60, "ligand's_intrinsic_charge_e": 0.24}], "angles_degrees": {"As–Nb–Cl": [79, 81, 82, 178], "Cl–Nb–Cl": [88, 89, 99, 100, 161, 162]}, "centre's_charge_e": {"intrinsic": 1.22, "Bader": 2.42}, "dipole_moment_D": 3.25, "highest_filled_level_eV": -8.5, "orbital_gap_eV": 4.57, "zero_point_energy_kJ_per_mol": 81.8, "entropy_at_298_K_J_per_mol_K": 476, "strongest_harmonic_infrared_bands_[cm⁻¹,km/mol]": [[371, 92], [388, 309], [418, 170], [888, 122], [2269, 76]], "atoms_Å": "Nb 0.000 0.000 0.000; Cl 1.858 1.320 0.481; Cl 1.448 -1.720 -0.586; Cl -1.671 -1.088 -1.184; Cl -0.521 -0.663 2.097; Cl -1.276 1.939 -0.104; As 0.734 0.887 -2.577; H -0.054 0.469 -3.787; H 2.110 0.543 -3.068; H 0.764 2.368 -2.821"}}, {"species": "NbCl5", "name": "niobium pentachloride", "formula": "Cl5Nb", "spin": "singlet", "starts_relaxed": {"by the learned potential": 16, "by DFT, until clearly higher": 3}, "in_PBE0-D3(BJ)": {"bonds_to_the_centre": [{"ligand": "Cl", "count": 3, "distances_Å": {"Nb–Cl": 2.263}, "bond_order": 1.06, "relaxed_force_constant_N_per_m": 229, "ligand's_intrinsic_charge_e": -0.23}, {"ligand": "Cl", "count": 2, "distances_Å": {"Nb–Cl": 2.312}, "bond_order": 0.95, "relaxed_force_constant_N_per_m": 216, "ligand's_intrinsic_charge_e": -0.3}], "angles_degrees": {"Cl–Nb–Cl": [90, 120, 180]}, "centre's_charge_e": {"intrinsic": 1.28, "Bader": 2.43}, "dipole_moment_D": 0.0, "highest_filled_level_eV": -9.15, "orbital_gap_eV": 4.86, "zero_point_energy_kJ_per_mol": 17.7, "entropy_at_298_K_J_per_mol_K": 394, "strongest_harmonic_infrared_bands_[cm⁻¹,km/mol]": [[146, 7], [176, 6], [404, 246], [438, 264]], "atoms_Å": "Nb 0.000 0.000 0.000; Cl -1.418 -1.744 0.259; Cl -1.399 1.328 1.274; Cl 1.399 -1.327 -1.276; Cl -0.253 1.413 -1.749; Cl 1.671 0.332 1.489"}}, {"species": "AsH3", "name": "arsine", "formula": "H3As", "smiles": "[AsH3]", "spin": "singlet"}], "run_times": ["search over shapes, conformers and spins, with the learned potential OrbMol-v2, 3 runs (4 to 10 atoms): 18 to 42 s each on 4 vCPUs (AMD EPYC).", "PBE0-D3(BJ) relaxations and vibrations, in the DFT code (10 atoms): 1,114 s on 8 vCPUs (AMD EPYC).", "single points in four functionals, with PBE0's charges and bond orders, in the DFT code (10 atoms): 115 s on 8 vCPUs (AMD EPYC).", "PBE0-D3(BJ) relaxations and vibrations, in the DFT code, 2 runs (4 to 6 atoms): 25 to 376 s each on 4 vCPUs (AMD EPYC).", "single points in four functionals, with PBE0's charges and bond orders, in the DFT code, 2 runs (4 to 6 atoms): 11 to 69 s each on 4 vCPUs (AMD EPYC).", "PBE0 single points without and with spin–orbit coupling, in the DFT code, 3 runs (4 to 10 atoms): 3 to 46 s each on 4 vCPUs (AMD EPYC).", "CCSD(T) in a triple-zeta basis, and MP2 in a quadruple-zeta one, in the DFT code, 2 runs (6 to 10 atoms): 39 to 311 s each on 16 vCPUs (AMD EPYC).", "CCSD(T) in a triple-zeta basis, and MP2 in a quadruple-zeta one, in the DFT code (4 atoms): 5 s on 4 vCPUs (AMD EPYC).", "PBE0-D3(BJ) single points of the two unrelaxed fragments, in the DFT code (6 atoms): 19 s on 4 vCPUs (AMD EPYC)."]}